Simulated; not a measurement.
{"molecule": "CoCp(vtms)", "what": "The cross section and rate for the ionisation of (cyclopentadienyl)(vinyltrimethylsilane)cobalt by electrons, with its polarisability, in the gas", "formula": "C10H17CoSi", "ligands": {"Cp": "cyclopentadienyl", "vtms": "vinyltrimethylsilane"}, "about": "Each species is calculated as one molecule in vacuum, in its lowest form found. Molecules are chosen to fill series, and some have never been made.", "series": ["The ions of MCp(vtms), in the gas", "The ions of CoCpL (L neutral), in the gas"], "method": {"structure": "The lowest form found of the neutral, a triplet, from starts that the learned potential OrbMol-v2 proposed. It was relaxed in ωB97X-D3(BJ), in PySCF.", "cross_section": "The binary-encounter-Bethe (BEB) model of Kim and Rudd (Phys. Rev. A 50, 3954), a formula with no fitted constant, on the binding and kinetic energies of Hartree–Fock orbitals from PySCF 2.15.1. Those are in def2-TZVP. The level with the largest share (30%) of the orbital that ωB97X-D3(BJ)'s ion lacks is moved to ωB97M-V's vertical ionisation energy, as is any that lies above that, and the others keep Hartree–Fock's energies, which are often too deep. The rates depend strongly on those levels, so they're rougher than the peak. It's the total over all the ions that a collision gives, but leaves out excitation followed by autoionisation. Orbitals of like energies are listed together. Atoms beyond Ne have that basis uncontracted, and SBKJC core potentials, after Huo and Kim (Chem. Phys. Lett. 319, 576). Ionisation from those cores is left out.", "on_G₀W₀'s_levels": "The same sum, on ωB97X-D3(BJ)'s orbitals in that basis, with their binding energies from PySCF's G₀W₀ (density-fitted, by analytic continuation), and with no level moved. Each estimates a band of the photoelectron spectrum, without spin–orbit coupling, though beyond about 20 eV a real band often breaks up into satellites. Levels that DFT puts deeper than 40 eV only keep DFT's energies, and are marked so. A level's make-up is Löwdin's, in the free atoms' orbitals. Each spin has levels of its own, which only roughly stand for the ion's multiplets.", "dipole_and_polarisability": "ωB97M-V without its VV10 term, in PySCF, with all electrons in x2c-TZVPPall and diffuse functions. The polarisability is the electronic part alone, from the dipole in small static fields."}, "checks_against_measurements": ["On 1 measured peak cross section of a transition metal's compound, BEB on Hartree–Fock's levels is off by 0.30 Å² (2.0%), but that is too few to judge. BEB on G₀W₀'s levels is off by 9.7%.", "The rates, and the cross sections away from the peak, aren't checked.", "On 23 measured first photoelectron bands of transition metals' compounds (mostly closed shells), G₀W₀ is off by a mean of 0.25 eV (2.6%) and at most 0.7 eV, which passes the limit of 5% that was set beforehand. Their deeper levels aren't checked.", "On 16 measured polarisabilities (of hydrides, halides, three metallocenes and OsO4), ωB97M-V is off by a mean of 0.31 Å³ (3.6%), which passes the limit of 6% that was set beforehand, as do its trends. It had no case like this one, so this counts as unchecked."], "doubts": ["Some of these results are doubtful; see the notes after them."], "vertical_ionisation_energy_eV": {"ωB97M-V": 7.16, "PBE0-D3(BJ)": 7.06, "r²SCAN-D4": 7.09, "B2GP-PLYP-D3(BJ)": 7.07}, "Hartree–Fock_orbitals_[binding_eV,kinetic_eV,electrons]": [[7.8, 54.0, 1], [8.2, 38.6, 1], [8.4, 38.5, 1], [9.0, 32.9, 1], [9.2, 46.7, 1], [10.1, 31.4, 1], [11.2, 32.3, 1], [11.3, 36.8, 1], [11.6, 29.4, 3], [11.7, 34.0, 1], [12.2, 35.8, 1], [13.5, 133.6, 1], [14.0, 81.1, 1], [14.0, 100.2, 1], [14.0, 157.1, 1, "moved to the ionisation energy"], [14.1, 34.2, 2], [14.3, 39.1, 3], [14.4, 27.4, 2], [14.4, 47.5, 2], [14.4, 56.9, 2], [14.5, 33.5, 1], [14.8, 44.7, 2], [14.9, 38.6, 1], [14.9, 51.9, 1], [15.0, 27.6, 1], [15.0, 32.2, 1], [15.1, 80.9, 1], [15.2, 96.2, 1], [15.4, 51.4, 2], [15.5, 56.2, 2], [15.8, 128.7, 1], [15.9, 55.1, 1], [16.2, 29.5, 1], [16.8, 193.5, 1], [17.5, 29.0, 1], [17.6, 54.9, 1], [17.9, 125.4, 1], [19.3, 29.9, 1], [19.3, 34.6, 1], [20.1, 36.9, 4], [21.0, 35.8, 1], [21.7, 33.5, 1], [24.8, 32.9, 4], [25.9, 32.1, 2], [26.1, 40.3, 4], [27.5, 36.4, 1], [28.2, 38.4, 1], [31.9, 38.0, 2], [76.9, 114.2, 1], [79.3, 114.6, 2], [82.0, 115.2, 2], [84.1, 115.4, 1], [122.0, 60.3, 1], [125.5, 60.6, 1], [305.2, 435.9, 20]], "BEB_cross_section_Å²": {"8 eV": 0.0518, "10 eV": 0.756, "12 eV": 1.93, "15 eV": 4.47, "20 eV": 10.5, "30 eV": 19.6, "50 eV": 27.5, "70 eV": 29.5, "100 eV": 29.1, "200 eV": 23.6, "500 eV": 14.2, "1000 eV": 8.72}, "its_peak": {"eV": 78, "Å²": 29.6}, "BEB_rate_coefficient_for_Maxwellian_electrons_m³_per_s": {"kT = 2 eV": {"value": 1.1e-15, "with_the_methods'_highest_and_lowest_ionisation_energies": [1.1e-15, 1.1e-15]}, "kT = 3 eV": {"value": 7e-15, "with_the_methods'_highest_and_lowest_ionisation_energies": [7e-15, 7.1e-15]}, "kT = 5 eV": {"value": 4.1e-14, "with_the_methods'_highest_and_lowest_ionisation_energies": [4.1e-14, 4.1e-14]}, "kT = 10 eV": {"value": 2e-13, "with_the_methods'_highest_and_lowest_ionisation_energies": [2e-13, 2e-13]}}, "on_G₀W₀'s_levels": {"G₀W₀_levels_[binding_eV,kinetic_eV,electrons,make-up]": [[7.3, 80.5, 1, "66% C 2p, 29% Co 3d"], [7.6, 64.7, 1, "82% C 2p"], [7.8, 57.7, 1, "86% C 2p"], [8.0, 97.7, 1, "59% C 2p, 38% Co 3d"], [8.1, 178.0, 1, "84% Co 3d"], [8.3, 128.1, 1, "56% Co 3d, 38% C 2p"], [8.8, 92.2, 1, "56% C 2p, 41% Co 3d"], [9.3, 99.6, 1, "51% C 2p, 36% Co 3d"], [9.7, 166.7, 1, "74% Co 3d"], [9.8, 90.3, 1, "52% C 2p, 30% Co 3d"], [10.2, 93.0, 1, "44% C 2p, 34% Co 3d"], [10.3, 37.7, 1, "74% C 2p"], [10.4, 68.5, 1, "54% C 2p, 21% Co 3d"], [10.5, 99.2, 1, "48% C 2p, 37% Co 3d"], [10.5, 115.0, 1, "48% Co 3d, 36% C 2p"], [10.7, 170.9, 1, "75% Co 3d"], [10.8, 29.7, 1, "68% C 2p"], [10.9, 39.4, 1, "58% C 2p"], [11.1, 119.2, 1, "47% Co 3d, 44% C 2p"], [11.2, 33.8, 1, "80% C 2p"], [12.8, 37.1, 3, "77% C 2p"], [12.8, 43.1, 1, "74% C 2p"], [13.5, 28.8, 9, "63% C 2p, 32% H 1s"], [13.5, 45.6, 2, "62% C 2p, 26% H 1s"], [13.6, 32.1, 3, "64% C 2p, 32% H 1s"], [14.1, 25.5, 4, "66% C 2p, 26% H 1s"], [14.5, 25.8, 1, "61% C 2p, 26% H 1s"], [14.5, 29.7, 1, "59% C 2p, 25% H 1s"], [15.0, 27.8, 1, "66% C 2p, 21% H 1s"], [15.0, 37.0, 1, "62% C 2p, 20% H 1s"], [16.0, 24.4, 2, "64% C 2p"], [17.2, 27.7, 2, "56% C 2p, 30% H 1s"], [17.7, 36.7, 4, "48% C 2p, 25% C 2s"], [18.9, 34.7, 2, "36% C 2s, 29% H 1s"], [21.9, 33.8, 4, "51% C 2s, 37% H 1s"], [22.2, 41.9, 4, "55% C 2s, 29% C 2p"], [22.7, 30.3, 2, "49% C 2s, 30% H 1s"], [23.9, 37.9, 2, "62% C 2s"], [26.6, 38.6, 2, "63% C 2s, 25% C 2p"], [66.6, 113.6, 3, "100% Co 3p", "DFT's"], [69.8, 114.9, 3, "100% Co 3p", "DFT's"], [104.8, 59.9, 1, "98% Co 3s", "DFT's"], [107.7, 60.3, 1, "98% Co 3s", "DFT's"], [279.3, 435.5, 20, "99% C 1s", "DFT's"]], "BEB_cross_section_Å²": {"8 eV": 0.0964, "10 eV": 0.863, "12 eV": 2.26, "15 eV": 5.65, "20 eV": 12.9, "30 eV": 23.6, "50 eV": 32.3, "70 eV": 34.3, "100 eV": 33.6, "200 eV": 27.2, "500 eV": 16.4, "1000 eV": 10.0}, "its_peak": {"eV": 76, "Å²": 34.4}, "BEB_rate_coefficient_for_Maxwellian_electrons_m³_per_s": {"kT = 2 eV": 1.3e-15, "kT = 3 eV": 8.6e-15, "kT = 5 eV": 4.9e-14, "kT = 10 eV": 2.4e-13}, "agreement": "Its first level, at 7.27 eV, is 2% above ωB97M-V's vertical ionisation energy. Its peak is 16% above that on Hartree–Fock's levels, and its rate at kT = 3 eV is 22% above theirs."}, "in_ωB97M-V": {"dipole_moment_D": 1.13, "mean_polarisability_Å³": 25.0}, "atoms_in_ωB97X-D3(BJ)_Å": "Co 0.000 0.000 0.000; C -1.337 -1.762 0.140; C 0.036 -2.138 0.275; C 0.685 -1.857 -0.968; C -0.287 -1.327 -1.863; C -1.533 -1.272 -1.181; H -2.108 -1.864 0.904; H 0.493 -2.603 1.149; H 1.733 -2.047 -1.201; H -0.103 -1.010 -2.890; H -2.475 -0.914 -1.596; C 0.748 1.789 -0.472; C -0.420 1.944 0.301; Si -2.063 2.508 -0.379; C -3.464 1.570 0.436; C -2.273 4.332 0.015; C -2.085 2.290 -2.239; H 1.742 1.870 -0.010; H 0.735 1.945 -1.557; H -0.268 2.088 1.383; H -3.409 1.672 1.532; H -3.429 0.497 0.197; H -4.440 1.966 0.111; H -2.259 4.507 1.104; H -1.462 4.928 -0.431; H -3.231 4.715 -0.374; H -3.076 2.552 -2.642; H -1.858 1.255 -2.534; H -1.346 2.951 -2.720", "notes_on_the_results": {"doubts": ["In the reference determinant of B2GP-PLYP-D3(BJ), CoCp(vtms) is a mixture of spins (⟨S²⟩ is 2.50, against 2.00 for a pure triplet), which makes B2GP-PLYP-D3(BJ) less sure."]}, "run_times": ["ωB97X-D3(BJ) relaxations of a neutral species, with its vibrations, and its single points in four functionals and with spin–orbit coupling, and its ions at that structure, its Hartree–Fock orbitals and its dipole in small fields, in PySCF (29 atoms): 5,856 s on 16 vCPUs (Intel Xeon).", "ωB97X-D3(BJ) single points of a neutral and its cation, with the neutral's Hartree–Fock orbitals and G0W0 levels, in PySCF (29 atoms): 797 s on 16 vCPUs (AMD EPYC)."]}